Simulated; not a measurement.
{"formula": "Ba2MgAu3Ge4", "space_group": "P-4m2", "property": "optical response and colour of a metal", "method": {"name": "r²SCAN", "program": "dft", "known_error": "In our tests on 21 metals, its reflectance near 633 nm missed the measured one by 4 percentage points in the median, but by 19 to 28 in copper, TiN and AuAl₂, and in an earlier test by 38 in VN."}, "notes": ["The spectrum is that of independent particles, without local fields or spin–orbit coupling. The free electrons' damping isn't calculated, but taken as 0.1 eV. The transitions between bands are smeared by 0.1 eV, and their lifetimes, which would smooth peaks and dips, are left out.", "A reflectance is a flat surface's at normal incidence, and the colour is that of its mirror reflection in daylight. They and ε are means over polarisations. The film is free-standing and has that mean ε, and the sunlight is AM1.5G. The sphere is far smaller than the wavelength, and a value for a range is a mean over photon energy. The dip is the lowest clear local minimum from 390 to 750 nm, and its place is only rough.", "r²SCAN puts the filled d bands of Au too high, so any transitions from them begin too low, in a true metal by some tenths of an eV.", "The lowest plasmon is taken as the first energy at which ε₁ rises through zero with an ε₂ under 2, or under 5 if that zero is sharp. The strongest peak of energy loss can lie far higher. Over 8 eV ε₁ often grazes zero, so the plasmon can be many eV wide, and another zero could have counted. Its energy hasn't been tested against measurement."], "structure": {"cell": {"a": 4.578, "c": 11.008}, "sites": [["Ba", "2g", 0, 0.5, 0.2554], ["Mg", "1a", 0, 0, 0], ["Au", "1b", 0.5, 0.5, 0], ["Au", "2g", 0, 0.5, 0.6219], ["Ge", "1c", 0.5, 0.5, 0.5], ["Ge", "1d", 0, 0, 0.5], ["Ge", "2g", 0, 0.5, 0.8627]], "relaxed_in": "r²SCAN", "starting_structure": "a calculated one from the Alexandria database"}, "values": {"unscreened_plasma_energy_of_free_electrons_eV": 4.07, "least_unscreened_plasma_energy_over_polarisations_eV": 2.68, "polarisation_of_plasmon_and_onset": "across c", "lowest_plasmon_eV": 12.04, "interband_onset_eV": null, "reflectance_percent": {"450 nm": 44, "550 nm": 43, "633 nm": 45, "650 nm": 47}, "permittivity_at_633_nm": {"ε1": -0.54, "ε2": 10}, "dip_in_reflectance": {"wavelength_nm": 510, "reflectance_percent": 40}, "interband_ε2": {"0.5 eV": 56, "0.75 eV": 34, "1 eV": 22, "1.25 eV": 20, "1.5 eV": 16, "2 eV": 10, "3 eV": 12, "5 eV": 6.5}, "plasmonic_quality_−ε1/ε2_at_633_nm": 0.05, "colour_CIELAB": {"L*": 72, "a*": 3, "b*": 0, "C*": 3}, "sunlight_absorbed_by_an_opaque_piece_percent": 44, "daylight_through_a_10_nm_film_percent": 38, "width_of_hyperbolic_range_eV": 0.0, "absorption_of_a_small_sphere_in_water_um2_per_um3": {"400 to 700 nm": 19, "700 to 1350 nm": 7.7}, "mean_interband_ε2_from_800_to_2500_nm": 27}, "ground_state": {"method": "r²SCAN", "program": "dft", "energy_above_hull_meV_per_atom": 44, "magnetic_order": "none"}, "notes_on_the_results": {"notes": ["The free electrons' plasma energy is 4.07 eV (4.6 across c and 2.7 along c). The plasmon is given for light polarised across c, where the crystal conducts best. That polarisation's ε₁ first rises through zero at 2.32 eV, but with an ε₂ of 9.3 that is too damped to count as a plasmon. The lowest zero that is sharp, or has little loss, is the plasmon at 12.04 eV.", "Up to 8 eV, the mean ε₂ of the transitions between bands has a local peak of 13 at 3.1 eV. For light polarised across c, the ε₂ of the transitions between bands is already over 1 at 0.3 eV, the lowest energy that is looked at, so no onset is given. A clear window, in which it stays under 1 just above the plasmon, is looked for only where the plasmon lies under 5 eV.", "At 633 nm, by axis, ε is −2.6 + 10i across c and 3.5 + 11i along c. Depending on the polarisation, it reflects 49% across c and 39% along c, a contrast of 10 points.", "The absorption of a small sphere of it in water has no strong, clear peak between 0.5 and 5 eV, but rises to 74 μm² per μm³ by 5 eV. The sphere's plasmon needs ε₁ near −3.5 and a small ε₂.", "From 1.78 eV to 2.32 eV, ε₁ is negative for one polarisation and positive for another, and that is the widest of several such stretches. But to count as hyperbolic it has to be larger in size than ε₂ in both, and no such range is 0.05 eV wide. Within that stretch it comes nearest at 1.93 eV, where ε is −3.1 + 10i across c and 3.1 + 10i along c."]}, "run_times": {"this_property": ["r²SCAN single point with independent-particle optics (10 atoms, 256 k-points, 128-point k-mesh for the optics, 148 bands, k·p interpolation between the k-points): 1.7 min on 4 vCPUs (AMD EPYC)."]}}